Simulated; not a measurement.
{"step": "cyclo[CH2CHCHCHCHCH]* → C6H6* + H*", "abbreviations": {"C6H6": "benzene, C6H6"}, "face": "TiN(100)", "about": "Part of a network of reactions for the thermal atomic layer deposition of TiN on itself. The slab was cut from the crystal at rev-vdW-DF2's lattice (a = 4.230 Å), and is 6.4 Å thick, with its lowest 50% of atoms held and N and Ti outermost. In rev-vdW-DF2 it had the lowest surface energy of 6 endings with the film's own formula, of 6 low-index faces that aren't polar, each in its smallest cell. In rev-vdW-DF2's tests of this slab with Cl, CO and an adatom, a finer k-mesh than the energies' moved an energy of adsorption by up to 0.03 eV (1.4%), a wider cell (where the site was the same) by 0.010 eV (0.5%), and more held layers by 0.12 eV (6.2%), where the percentages are of those energies' mean size. Its low work function can bring the program's warning of density in the vacuum, but 7.5 Å more vacuum moved the energies of NH₃, NH₂ and Br by under 0.001 eV (0.1% of their binding). Vibrations are taken on a rigid slab, so by the reduced mass the stretch of a bond to one of its N, other than H's, can be a quarter or more too low.", "method": "Plane-wave PAW DFT in our DFT code. rev-vdW-DF2 made the structures and vibrations, from starts that learned potentials proposed, and r²SCAN+rVV10, optB88-vdW and RPBE are single points on those structures. optB88-vdW is close kin to rev-vdW-DF2, so their agreement shows little, and RPBE has no dispersion, so it binds large fragments too weakly. A star marks what is adsorbed. Each fragment is alone in its cell on a clean face, where a film that grows is crowded and rough. Energies are electronic, with no zero-point energy unless they say so. The slab is Ti48N48, with its lowest 48 atoms held, in a cell of 1.07 nm² by 25 Å, with a dipole correction. Its k-mesh is 2×2 shifted for structures and 3×3 for energies, which are extrapolated from a Gaussian smearing of 0.2 eV. Each energy had a search for lower electronic states. rev-vdW-DF2's also tested for a magnet, and the other methods have spin only where it found one. Wavenumbers are with the slab held still, so by the reduced mass the stretch of a bond to one of its atoms is too low, by up to about half where that atom is much the lighter. Reactants and products are each at their lowest found, and apart, from runs that aren't among those timed here. Atoms count as bonded within 1.22 times the sum of their covalent radii plus 0.1 Å, and hollows of different stacking aren't told apart.", "search": "The learned potential PET-MAD began 18 scans and 40 guesses with the bonds half made, and refined the lowest, which it also tried at 24 other places. Another learned potential climbed from 32 copies of the lowest tops. DFT tried 1 of the lowest paths, and a lower one may exist. Moves between sites and conformers are taken to be faster than the step. One calculator jumped between all these structures, which is the likely cause of any warning on its trajectory's energy.", "known_errors": ["Against 15 barriers of small molecules on Ru, Rh, Ir and NiAl, derived from measurements (three are those of functionals that match molecular beams, one of them RPBE), the mean absolute error was 0.41 eV (46% of the mean size) in rev-vdW-DF2, 0.50 (55%) in r²SCAN+rVV10, 0.35 (39%) in optB88-vdW and 0.16 (18%) in RPBE. On average rev-vdW-DF2 put the 7 from the gas 0.56 eV (77%) too low, the 5 splittings on the surface 0.29 eV (31%) too low and the 3 recombinations 0.28 eV (22%) too high. In rev-vdW-DF2, 29 differences between them of over 0.2 eV (0.87 on average) were 58% off, and 86% had the right sign. So rev-vdW-DF2 missed our pass mark (0.2 eV and 25%, with differences under 50% off and 85% right in sign). RPBE met it. Trends between faces are barely tested. No measured case had a halogen, a precursor or a large ligand, or was on Mo or a silicide.", "A random 162 steps were searched again on PET-MAD alone, about three times as hard and from another seed. In rev-vdW-DF2 its top was over 0.1 eV lower (about 14% of a typical barrier) in 24, and that much higher in 11. Only 10 of the lower ones were converged saddles that lead to the products, and those were at most 0.5 eV lower.", "As a test of the program alone, VASP made r²SCAN+rVV10 single points on the same structures for 1099 steps of smaller fragments without spin. Its barriers differed from our DFT code's by a mean 0.004 eV (0.6% of their mean size), and by at most 0.03."], "outcome": "The top is a saddle that was converged on DFT's forces, with a negative curvature along its mode. DFT relaxations from its two sides gave the structures before and after it. Those could stop at 0.05 eV/Å, so either may be a shelf and no true minimum.", "top_above_the_reactants_eV": {"rev-vdW-DF2": 0.7, "r²SCAN+rVV10": 0.78, "optB88-vdW": 0.67, "RPBE": 0.53, "range": "0.25 eV, 37% of their mean size (0.11 eV without RPBE)"}, "reaction_energy_eV": {"rev-vdW-DF2": 0.23, "r²SCAN+rVV10": 0.26, "optB88-vdW": 0.15, "RPBE": -0.1, "range": "0.36 eV, 195% of their mean size (0.11 eV without RPBE)", "signs": "differ, but only by RPBE's"}, "rates": {"about": "By transition-state theory, at kT/h over the highest in free energy of the top and the two sides, with no tunnelling, diffusion or count of equivalent paths. Where two fragments meet, a constant is per site, and is to be multiplied by both coverages. The adsorbate's atoms vibrate harmonically on a rigid slab, with imaginary modes and those under 50 cm⁻¹ raised to that, which understates the entropy of what is loosely bound.", "°C": [200, 300, 400], "forward": {"rev-vdW-DF2_zero_point_change_to_the_top_eV": -0.12, "rev-vdW-DF2_prefactor_over_the_top_at_300_°C_per_s": "2.5e+13", "log10_rate_constant_per_s": {"rev-vdW-DF2": [7.1, 8.3, 9.1], "r²SCAN+rVV10": [6.3, 7.6, 8.5], "optB88-vdW": [7.5, 8.6, 9.4], "RPBE": [9.0, 9.8, 10.4], "range": [2.7, 2.2, 1.9], "range_without_RPBE": [1.2, 1.0, 0.9]}}, "backward": {"rev-vdW-DF2_zero_point_change_to_the_top_eV": -0.03, "rev-vdW-DF2_prefactor_over_the_top_at_300_°C_per_s": "9.4e+11", "log10_rate_constant_per_s": {"rev-vdW-DF2": [7.2, 8.1, 8.7], "r²SCAN+rVV10": [6.7, 7.7, 8.3], "optB88-vdW": [6.7, 7.7, 8.3], "RPBE": [5.6, 6.7, 7.5], "range": [1.6, 1.4, 1.2], "range_without_RPBE": [0.5, 0.4, 0.4]}}}, "in_rev-vdW-DF2": {"apart": {"cyclo[CH2CHCHCHCHCH]*": "C to 1 Ti; H to 1 Ti", "C6H6*": "no bond to the slab", "H*": "H to 1 Ti"}, "along_the_path": {"before": {"eV_against_the_top_on_the_structures_mesh": -0.7, "parting_C7–H8_Å": 1.13, "bonded": "C to 1 Ti; H to 1 Ti"}, "top": {"eV_against_the_top_on_the_structures_mesh": 0.0, "parting_C7–H8_Å": 1.69, "bonded": "C to 1 Ti; H to 1 Ti"}, "after": {"eV_against_the_top_on_the_structures_mesh": -0.36, "parting_C7–H8_Å": 2.76, "bonded": "H to 1 Ti"}}, "at_the_top": {"bonds_to_the_slab_Å": {"C1–Ti(s)": [2.64], "H8–Ti(s)": [1.83]}, "own_bonds_Å": {"C1–C3": 1.41, "C3–C5": 1.39, "C5–C7": 1.43, "C7–C10": 1.43, "C1–C12": 1.41, "C10–C12": 1.39}, "bader_charge_e": -0.53, "bader_charges_e": {"C1": -0.15, "C3": -0.04, "C5": -0.05, "C7": 0.03, "C10": -0.05, "C12": -0.04}, "work_function_eV": {"clean": 3.17, "with_it": 3.38}, "d_band_centre_of_the_bonded_atoms_when_clean_eV": 0.79, "largest_move_of_a_slab_atom_Å": 0.12, "wavenumbers_cm-1": "630i 49 71 75 145 160 207 411 505 574 595 637 655 692 755 801 834 939 942 953 992 1001 1017 1131 1141 1163 1325 1338 1396 1452 1464 1502 1591 3057 3064 3066 3080 3080 3088", "structure_Å": "C1 0.00 0.00 2.55; H2 -0.21 1.07 2.51; C3 1.32 -0.46 2.75; H4 2.14 0.27 2.73; C5 1.60 -1.78 3.03; H6 2.63 -2.10 3.23; C7 0.55 -2.75 3.10; H8 0.76 -3.81 1.80; H9 0.73 -3.67 3.66; C10 -0.79 -2.26 3.02; H11 -1.62 -2.95 3.22; C12 -1.05 -0.93 2.74; H13 -2.08 -0.58 2.72; Ti(s) -0.04 0.22 -0.08; Ti(s) 0.79 -3.93 -0.03"}}, "run_times": ["a search for a fragment's poses with the learned potential PET-MAD (109 atoms): 334 s on 16 vCPUs (AMD EPYC).", "a search for a step's saddles with the learned potential PET-MAD (109 atoms): 1,680 s on 16 vCPUs (Intel Xeon).", "rev-vdW-DF2 search for a saddle and its ends in our DFT code, with the learned potential PET-MAD choosing the steps (109 atoms): 503 s on 16 vCPUs (Intel Xeon).", "rev-vdW-DF2 relaxation of a slab in our DFT code (96 atoms): 72 s on 16 vCPUs (Intel Xeon).", "rev-vdW-DF2 single point on a slab in our DFT code, with a search for lower electronic states, 3 runs (96 to 109 atoms): 53 to 629 s each on 16 vCPUs (AMD EPYC, Intel Xeon).", "r²SCAN+rVV10 single point on a slab in our DFT code, with a search for lower electronic states, 2 runs (96 to 109 atoms): 141 to 531 s each on 16 vCPUs (AMD EPYC, Intel Xeon).", "optB88-vdW single point on a slab in our DFT code, with a search for lower electronic states, 2 runs (96 to 109 atoms): 53 to 63 s each on 16 vCPUs (AMD EPYC).", "RPBE single point on a slab in our DFT code, with a search for lower electronic states, 2 runs (96 to 109 atoms): 90 to 125 s each on 16 vCPUs (AMD EPYC, Intel Xeon).", "searches for saddles and their ends with a learned potential, and not DFT (109 atoms): 16 s on one shared H100.", "rev-vdW-DF2 force constants of an adsorbate by finite differences in our DFT code, 3 runs (109 atoms): 461 to 1,102 s each on 16 vCPUs (AMD EPYC, Intel Xeon)."]}